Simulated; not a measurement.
{"formula": "Sc2ZrCu9", "space_group": "R-3m", "property": "Bader charges", "method": {"name": "r²SCAN, with Bader's analysis of the density", "program": "our DFT code", "known_error": "In our tests on over 100 crystals, our DFT code's and VASP's mean charges of an element differed by 0.01 e in the median, and by about 0.3 e at most, in perchlorates, where our DFT code's match a calculation with all the electrons."}, "notes": ["Sites are numbered by element in the order of the structure's list, and are given only where an element's atoms differ by 0.05 e or more.", "A Bader charge is not an oxidation state: in a salt it's usually smaller, and in an alloy it also counts how the atoms share the space.", "Our own script averages the atoms' charges, and gives any maximum of the density on a bond between two like atoms of a non-metal or metalloid to those atoms.", "Electrons between the atoms, as in an electride, count as an atom's unless the density has a maximum there."], "structure": {"cell": {"a": 4.916, "c": 24.275}, "sites": [["Sc", "6c", 0, 0, 0.1408], ["Zr", "3a", 0, 0, 0], ["Cu", "3b", 0, 0, 0.5], ["Cu", "6c", 0, 0, 0.333], ["Cu", "18h", 0.1657, 0.8343, 0.2499]], "relaxed_in": "r²SCAN", "starting_structure": "a calculated one from the Alexandria database"}, "values": {"mean_charges_e": {"Sc": 1.53, "Zr": 1.59, "Cu": -0.52}, "charges_of_unlike_sites_e": {"Cu1": -0.73, "Cu2": -0.4, "Cu3": -0.52}, "mean_basin_volumes_Å3": {"Sc": 11.3, "Zr": 15.5, "Cu": 14.6}}, "ground_state": {"method": "r²SCAN", "program": "our DFT code", "energy_above_hull_meV_per_atom": 50, "magnetic_order": "none"}, "run_times": {"this_property": ["Our DFT code, r²SCAN single point with Bader charges (12 atoms, 500 k-points): 54 s on 4 vCPUs (Intel Xeon)."]}}